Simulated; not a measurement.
{"formula": "K2CdI2Br2", "space_group": "Ama2", "property": "orbital make-up of the electronic states", "method": {"name": "r²SCAN+rVV10, with Löwdin's projections of the states", "program": "our DFT code", "known_error": "In our tests on 61 crystals, our DFT code and VASP agreed within 0.05 eV on a centre and 1 point on a share nine times in ten, but another choice of orbitals often changes a share by 10 to 60% of itself, and typically moves a centre by 0.1 eV, or by 0.3 for an early metal's d and 0.7 for a metal's p."}, "notes": ["Our DFT code projects the states on free atoms' orbitals, made orthogonal by Löwdin's method, and our own script averages over energy, so counts and shares are approximate.", "A shell's centre is the mean energy of the middle 80% of its filled states, over all its element's atoms, and its marks are the means around their 10% and 90% points. Its count includes its share of the bonds, so a formally empty shell has one too.", "In our tests against measurement (in arXiv:1505.05245 and arXiv:2007.11150), r²SCAN put the d states of Zn and Cd 1.6 to 3.2 eV too high.", "Energies are from the valence-band top, and states are counted down to −17 eV. A shell may have gaps between its marks, so its centre is a mean and needn't be a level. Weight in a distant band can pull a mark far out, and the centre too.", "The shares of the highest filled and the lowest empty state are means over any states that are degenerate with them. Those within 0.3 eV can differ, since a flatter band nearby can outweigh that state.", "These states are calculated without spin–orbit coupling, which would split Br 4p and I 5p.", "The remaining notes are on the crystal's structure and ground state.", "The gap of a halide in r²SCAN+rVV10 is typically 25 to 35% too narrow, by our tests.", "With spin–orbit coupling a gap in r²SCAN+rVV10 is usually too narrow, so it needn't be nearer the real one than the gap without."], "caution": "Some of these results are doubtful; see the notes after them.", "structure": {"cell": {"a": 11.311, "b": 11.184, "c": 8.238}, "sites": [["K", "4a", 0, 0, 0], ["K", "4b", 0.25, 0.1907, 0.4626], ["Cd", "4b", 0.25, 0.2804, 0.9608], ["I", "8c", 0.0483, 0.291, 0.1547], ["Br", "4b", 0.25, 0.0701, 0.8164], ["Br", "4b", 0.25, 0.4427, 0.7319]], "relaxed_in": "r²SCAN+rVV10", "starting_structure": "a calculated one, made by putting other elements into a structure from the Materials Project or the Crystallography Open Database and relaxing it with the learned potential PET-OMat"}, "values": {"filled_shells": {"K 3p": {"electrons_per_atom": 6.0, "centre_eV": -12.3, "lower_mark_eV": -12.4, "upper_mark_eV": -12.1}, "Cd 4d": {"electrons_per_atom": 10.0, "centre_eV": -7.18, "lower_mark_eV": -7.2, "upper_mark_eV": -7.1}, "I 5p": {"electrons_per_atom": 5.6, "centre_eV": -0.74, "lower_mark_eV": -2.2, "upper_mark_eV": -0.1}, "Br 4p": {"electrons_per_atom": 5.7, "centre_eV": -1.3, "lower_mark_eV": -2.6, "upper_mark_eV": -0.4}}, "shares_within_0.3_eV_of_the_valence_band_top_percent": {"I 5p": 76, "Br 4p": 22, "Cd 4d": 1, "the rest": 1}, "shares_within_0.3_eV_of_the_conduction_band_bottom_percent": {"I 5p": 13, "Br 4p": 10, "the rest": 77}, "shares_of_the_highest_filled_state_percent": {"I 5p": 81, "Br 4p": 17, "Cd 4d": 1, "the rest": 1}, "shares_of_the_lowest_empty_state_percent": {"I 5p": 10, "Br 4p": 8, "the rest": 82}}, "ground_state": {"method": "r²SCAN+rVV10", "program": "our DFT code", "energy_above_hull_meV_per_atom": 11, "magnetic_order": "none"}, "notes_on_the_results": {"notes": ["The highest energy at which K 3p holds most of the states is −12.08 eV, and the next band begins 0.85 eV above that.", "The rest of the states lies in shells that aren't named, such as most elements' outer s, or in no orbital, as between the atoms. At the conduction-band bottom it is so large that the named shells are a poor description. Most metals' empty p shells aren't projected on, so their neighbours' counts and shares take in part of that weight."]}, "run_times": {"this_property": ["Our DFT code, r²SCAN+rVV10 single point with density of states (14 atoms, 48 k-points, 405-point k-mesh for the density of states): 3.1 min on 16 vCPUs (Intel Xeon)."]}}